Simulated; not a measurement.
{"series": "the O vacancy in a stack of amorphous Al₂O₃ on β-Ga₂O₃(-201), by its depth at interface 2, β-Ga₂O₃(-201) over amorphous Al₂O₃", "what_changes": "its depth, and with it the local bonds and strain, and the potential of any built-in field, which in a glass is an accident of this small cell", "about": "These values are gathered from the members' own records, and the series may have further members that aren't given here. A pair of members is compared in the methods that have both. The methods disagree on it if two put it in opposite orders, each by more than any stated margin, and it's otherwise too close to tell if one is within that margin. Signs are counted likewise. A percentage is null where the mean size is within the margin. Agreement between methods doesn't show that they're right.", "quantities": [{"quantity": "the level +2/+1, in eV over the valence edge of β-Ga₂O₃", "methods_and_checks": ["Plane-wave PAW DFT, with waves that fade out about a cutoff of 510 eV and end at 561, the one k-point (¼, ¼, ¼) and 0.01 eV of Gaussian smearing. The meta-GGA r²SCAN and the screened hybrid HSE06 each relaxed all the atoms, at a fixed lattice. Each cell is a periodic stack of 200 to 350 atoms or so, and a charge's images are corrected for in a model of layered dielectrics. Each charge has the lowest form that a search found near that site with the charge kept at the defect. Where a level lies outside the stack's gap, one of its charges is only metastable, and may lie several eV over a form that gives its carrier to the bands. A layer's band edges are calculated apart, in the same functional on a k-mesh, and lined up by the potential at its inner atoms. They are the bulk material's, and lack a thin layer's confinement, though a monolayer's are those of the lone sheet. A crystal's have r²SCAN's shift from spin–orbit coupling, which nothing else has, and a glass's lie in the tails of its bands. Against 10 measured levels of dangling bonds at Si and SiC under SiO₂, HSE06 was 0.58 eV off on average (28% of the gap). That failed our check, as it did no better between like cases than predicting no change. On Si its +1/0 levels were on average 0.31 eV too low (28%), and its 0/−1 levels 0.13 eV too high (12%). On SiC those of a C adatom over a second-layer C, which may not be the measured centre, were 2.01 eV too high (62%). Against 46 measured levels of main-group defects in bulk crystals, placed in the middle of such stacks' channels, HSE06 gave a value for 43, and was 0.13 eV off on average (7% of the gap). That missed our marks, but beat predicting no change between like cases. Against 24 measured levels of transition metals placed likewise, HSE06 was 0.18 eV off on average (13% of the gap). That passed our check. Against 9 measured levels in insulators, which are less surely assigned, HSE06 gave a value for 7, and was 0.54 eV off on average (8% of the insulator's calculated gap), mostly too low. That missed our marks, but beat predicting no change between like cases. Against 36 measured valence offsets at insulators, HSE06 was 0.73 eV off on average (36% of their size), mostly too low. That missed our marks, but beat predicting no change between like cases. HSE06's isotropic hyperfine couplings were a median of 22% from 9 measured ones. That missed our marks, but beat predicting no change between like cases. On amorphous Al₂O₃ on β-Ga₂O₃(-201): The Al₂O₃ has partly ordered, following the crystal, with its O in five planes, so it is no true glass, though its band edges are taken as the glass's. No vacancy was annealed. An ionic glass can close up around an ionised one, so charge +2 may reach lower forms, which would raise its levels. In two bulk cells of amorphous IGZO, anneals gained 0.5 to 0.9 eV, though much of that may have been the glass's own ageing."], "members": [{"member": "5.4 Å into the amorphous Al₂O₃ from interface 2, β-Ga₂O₃(-201) over amorphous Al₂O₃ (at O222, which was bonded to three Al)", "note": "In HSE06 these two charges are never the lowest together. A cell of twice the area moves HSE06's energy of charge +1 by +0.22 eV, so the values aren't converged to better than that. In HSE06's charge +2 the atoms that have moved or rebonded reach nearly or right across the cell, so that form may need its own periodic images. ", "HSE06": 4.79, "HISS": 5.65, "TASK": 3.65, "r²SCAN": 3.7}, {"member": "4.4 Å into the amorphous Al₂O₃ from interface 2, β-Ga₂O₃(-201) over amorphous Al₂O₃ (at O259, which was bonded to three Al)", "note": "In r²SCAN charge +2 lies 0.63 eV lower, by its relaxation alone, once the defect has moved to a site nearby, which isn't counted here.", "HSE06": 4.05, "HISS": 4.83, "TASK": 3.57, "r²SCAN": 3.12}, {"member": "3.4 Å into the amorphous Al₂O₃ from interface 2, β-Ga₂O₃(-201) over amorphous Al₂O₃ (at O257, which was bonded to three Al)", "note": "In HSE06 these two charges are never the lowest together. In r²SCAN charge +2 lies 1.25 eV lower, by its relaxation alone, once the defect has moved to a site nearby, which isn't counted here.", "HSE06": 4.71, "HISS": 5.5, "TASK": 4.1, "r²SCAN": 3.7}, {"member": "2.6 Å into the amorphous Al₂O₃ from interface 2, β-Ga₂O₃(-201) over amorphous Al₂O₃ (at O218, which was bonded to three Al)", "note": "In HSE06 these two charges are never the lowest together. In charge +2 the atoms ended in different forms in HSE06 and r²SCAN, so part of their difference is one of structure. In HSE06's charge +2 the stack has rebonded well beyond the defect, and an atom over 5 Å away has moved by over 1 Å. Its energy and levels include that rearrangement. A cell of twice the area moves HSE06's energy of charge +2 by +0.47 eV, so the values aren't converged to better than that.", "HSE06": 4.4, "HISS": 5.24, "TASK": 3.39, "r²SCAN": 3.29}, {"member": "1.9 Å into the amorphous Al₂O₃ from interface 2, β-Ga₂O₃(-201) over amorphous Al₂O₃ (at O208, which was bonded to three Al)", "note": "In HSE06 these two charges are never the lowest together.", "HSE06": 5.25, "HISS": 6.02, "TASK": 4.91, "r²SCAN": 4.34}, {"member": "1.0 Å into the amorphous Al₂O₃ from interface 2, β-Ga₂O₃(-201) over amorphous Al₂O₃ (at O229, which was bonded to three Al)", "note": "In HSE06 these two charges are never the lowest together.", "HSE06": 5.06, "HISS": 6.01, "TASK": 4.42, "r²SCAN": 4.06}, {"member": "0.7 Å into the amorphous Al₂O₃ from interface 2, β-Ga₂O₃(-201) over amorphous Al₂O₃ (at O254, which was bonded to two Al and two Ga)", "note": "In HSE06 these two charges are never the lowest together.", "HSE06": 3.85, "HISS": 4.67, "TASK": 3.29, "r²SCAN": 2.92}, {"member": "0.8 Å into the β-Ga₂O₃ from interface 2, β-Ga₂O₃(-201) over amorphous Al₂O₃ (at O142, which was bonded to three Ga)", "note": "In HSE06 these two charges are never the lowest together. In HSE06's charge +2 the stack has rebonded well beyond the defect, and an atom over 5 Å away has moved by over 1 Å. Its energy and levels include that rearrangement.", "HSE06": 3.68, "HISS": 4.44, "TASK": 2.68, "r²SCAN": 2.51}, {"member": "3.1 Å into the β-Ga₂O₃ from interface 2, β-Ga₂O₃(-201) over amorphous Al₂O₃ (at O102, which was bonded to three Ga)", "note": "In HSE06 these two charges are never the lowest together.", "HSE06": 3.6, "HISS": 4.37, "TASK": 2.69, "r²SCAN": 2.56}, {"member": "6.0 Å into the β-Ga₂O₃ from interface 2, β-Ga₂O₃(-201) over amorphous Al₂O₃ (at O67, which was bonded to four Ga)", "note": "In HSE06 these two charges are never the lowest together.", "HSE06": 4.07, "HISS": 4.87, "TASK": 3.61, "r²SCAN": 3.1}], "agreement": {"margin": 0.05, "HISS against HSE06": {"on_each_member's_sign": {"agree": 10, "disagree": 0}, "on_each_pair's_order": {"agree": 43, "disagree": 0, "too_close_to_tell": 2}, "mean_difference": 0.814, "mean_absolute_difference_as_percent_of_the_mean_size": 18.7, "mean_absolute_difference_in_changes_between_members_as_percent_of_their_mean_size": 8.9}, "TASK against HSE06": {"on_each_member's_sign": {"agree": 10, "disagree": 0}, "on_each_pair's_order": {"agree": 39, "disagree": 3, "too_close_to_tell": 3}, "mean_difference": -0.715, "mean_absolute_difference_as_percent_of_the_mean_size": 16.5, "mean_absolute_difference_in_changes_between_members_as_percent_of_their_mean_size": 46.7}, "r²SCAN against HSE06": {"on_each_member's_sign": {"agree": 10, "disagree": 0}, "on_each_pair's_order": {"agree": 42, "disagree": 0, "too_close_to_tell": 3}, "mean_difference": -1.02, "mean_absolute_difference_as_percent_of_the_mean_size": 23.4, "mean_absolute_difference_in_changes_between_members_as_percent_of_their_mean_size": 14.7}}}, {"quantity": "the level +2/0, in eV over the valence edge of β-Ga₂O₃", "methods_and_checks": ["Plane-wave PAW DFT, with waves that fade out about a cutoff of 510 eV and end at 561, the one k-point (¼, ¼, ¼) and 0.01 eV of Gaussian smearing. The meta-GGA r²SCAN and the screened hybrid HSE06 each relaxed all the atoms, at a fixed lattice. Each cell is a periodic stack of 200 to 350 atoms or so, and a charge's images are corrected for in a model of layered dielectrics. Each charge has the lowest form that a search found near that site with the charge kept at the defect. Where a level lies outside the stack's gap, one of its charges is only metastable, and may lie several eV over a form that gives its carrier to the bands. A layer's band edges are calculated apart, in the same functional on a k-mesh, and lined up by the potential at its inner atoms. They are the bulk material's, and lack a thin layer's confinement, though a monolayer's are those of the lone sheet. A crystal's have r²SCAN's shift from spin–orbit coupling, which nothing else has, and a glass's lie in the tails of its bands. Against 10 measured levels of dangling bonds at Si and SiC under SiO₂, HSE06 was 0.58 eV off on average (28% of the gap). That failed our check, as it did no better between like cases than predicting no change. On Si its +1/0 levels were on average 0.31 eV too low (28%), and its 0/−1 levels 0.13 eV too high (12%). On SiC those of a C adatom over a second-layer C, which may not be the measured centre, were 2.01 eV too high (62%). Against 46 measured levels of main-group defects in bulk crystals, placed in the middle of such stacks' channels, HSE06 gave a value for 43, and was 0.13 eV off on average (7% of the gap). That missed our marks, but beat predicting no change between like cases. Against 24 measured levels of transition metals placed likewise, HSE06 was 0.18 eV off on average (13% of the gap). That passed our check. Against 9 measured levels in insulators, which are less surely assigned, HSE06 gave a value for 7, and was 0.54 eV off on average (8% of the insulator's calculated gap), mostly too low. That missed our marks, but beat predicting no change between like cases. Against 36 measured valence offsets at insulators, HSE06 was 0.73 eV off on average (36% of their size), mostly too low. That missed our marks, but beat predicting no change between like cases. HSE06's isotropic hyperfine couplings were a median of 22% from 9 measured ones. That missed our marks, but beat predicting no change between like cases. On amorphous Al₂O₃ on β-Ga₂O₃(-201): The Al₂O₃ has partly ordered, following the crystal, with its O in five planes, so it is no true glass, though its band edges are taken as the glass's. No vacancy was annealed. An ionic glass can close up around an ionised one, so charge +2 may reach lower forms, which would raise its levels. In two bulk cells of amorphous IGZO, anneals gained 0.5 to 0.9 eV, though much of that may have been the glass's own ageing."], "members": [{"member": "5.4 Å into the amorphous Al₂O₃ from interface 2, β-Ga₂O₃(-201) over amorphous Al₂O₃ (at O222, which was bonded to three Al)", "note": "A cell of twice the area moves HSE06's energy of charge +1 by +0.22 eV, so the values aren't converged to better than that. In HSE06's charge +2 the atoms that have moved or rebonded reach nearly or right across the cell, so that form may need its own periodic images. ", "HSE06": 4.3, "HISS": 5.22, "TASK": 3.28, "r²SCAN": 3.33}, {"member": "3.4 Å into the amorphous Al₂O₃ from interface 2, β-Ga₂O₃(-201) over amorphous Al₂O₃ (at O257, which was bonded to three Al)", "note": "In r²SCAN charge +2 lies 1.25 eV lower, by its relaxation alone, once the defect has moved to a site nearby, which isn't counted here.", "HSE06": 4.23, "HISS": 5.08, "TASK": 3.55, "r²SCAN": 3.29}, {"member": "2.6 Å into the amorphous Al₂O₃ from interface 2, β-Ga₂O₃(-201) over amorphous Al₂O₃ (at O218, which was bonded to three Al)", "note": "In charge +2 the atoms ended in different forms in HSE06 and r²SCAN, so part of their difference is one of structure. In HSE06's charge +2 the stack has rebonded well beyond the defect, and an atom over 5 Å away has moved by over 1 Å. Its energy and levels include that rearrangement. A cell of twice the area moves HSE06's energy of charge +2 by +0.47 eV, so the values aren't converged to better than that.", "HSE06": 3.92, "HISS": 4.72, "TASK": 3.2, "r²SCAN": 2.97}, {"member": "1.9 Å into the amorphous Al₂O₃ from interface 2, β-Ga₂O₃(-201) over amorphous Al₂O₃ (at O208, which was bonded to three Al)", "HSE06": 4.61, "HISS": 5.43, "TASK": 4.27, "r²SCAN": 3.74}, {"member": "1.0 Å into the amorphous Al₂O₃ from interface 2, β-Ga₂O₃(-201) over amorphous Al₂O₃ (at O229, which was bonded to three Al)", "HSE06": 4.54, "HISS": 5.39, "TASK": 3.98, "r²SCAN": 3.65}, {"member": "0.7 Å into the amorphous Al₂O₃ from interface 2, β-Ga₂O₃(-201) over amorphous Al₂O₃ (at O254, which was bonded to two Al and two Ga)", "HSE06": 3.77, "HISS": 4.57, "TASK": 3.2, "r²SCAN": 2.87}, {"member": "0.8 Å into the β-Ga₂O₃ from interface 2, β-Ga₂O₃(-201) over amorphous Al₂O₃ (at O142, which was bonded to three Ga)", "note": "In HSE06's charge +2 the stack has rebonded well beyond the defect, and an atom over 5 Å away has moved by over 1 Å. Its energy and levels include that rearrangement.", "HSE06": 3.19, "HISS": 3.95, "TASK": 2.37, "r²SCAN": 2.16}, {"member": "3.1 Å into the β-Ga₂O₃ from interface 2, β-Ga₂O₃(-201) over amorphous Al₂O₃ (at O102, which was bonded to three Ga)", "HSE06": 3.35, "HISS": 4.13, "TASK": 2.58, "r²SCAN": 2.38}, {"member": "6.0 Å into the β-Ga₂O₃ from interface 2, β-Ga₂O₃(-201) over amorphous Al₂O₃ (at O67, which was bonded to four Ga)", "HSE06": 3.44, "HISS": 4.18, "TASK": 2.72, "r²SCAN": 2.5}], "agreement": {"margin": 0.05, "HISS against HSE06": {"on_each_member's_sign": {"agree": 9, "disagree": 0}, "on_each_pair's_order": {"agree": 34, "disagree": 0, "too_close_to_tell": 2}, "mean_difference": 0.813, "mean_absolute_difference_as_percent_of_the_mean_size": 20.7, "mean_absolute_difference_in_changes_between_members_as_percent_of_their_mean_size": 10.1}, "TASK against HSE06": {"on_each_member's_sign": {"agree": 9, "disagree": 0}, "on_each_pair's_order": {"agree": 34, "disagree": 1, "too_close_to_tell": 1}, "mean_difference": -0.689, "mean_absolute_difference_as_percent_of_the_mean_size": 17.5, "mean_absolute_difference_in_changes_between_members_as_percent_of_their_mean_size": 34.5}, "r²SCAN against HSE06": {"on_each_member's_sign": {"agree": 9, "disagree": 0}, "on_each_pair's_order": {"agree": 35, "disagree": 0, "too_close_to_tell": 1}, "mean_difference": -0.94, "mean_absolute_difference_as_percent_of_the_mean_size": 23.9, "mean_absolute_difference_in_changes_between_members_as_percent_of_their_mean_size": 9.0}}}, {"quantity": "the level +1/0, in eV over the valence edge of β-Ga₂O₃", "methods_and_checks": ["Plane-wave PAW DFT, with waves that fade out about a cutoff of 510 eV and end at 561, the one k-point (¼, ¼, ¼) and 0.01 eV of Gaussian smearing. The meta-GGA r²SCAN and the screened hybrid HSE06 each relaxed all the atoms, at a fixed lattice. Each cell is a periodic stack of 200 to 350 atoms or so, and a charge's images are corrected for in a model of layered dielectrics. Each charge has the lowest form that a search found near that site with the charge kept at the defect. Where a level lies outside the stack's gap, one of its charges is only metastable, and may lie several eV over a form that gives its carrier to the bands. A layer's band edges are calculated apart, in the same functional on a k-mesh, and lined up by the potential at its inner atoms. They are the bulk material's, and lack a thin layer's confinement, though a monolayer's are those of the lone sheet. A crystal's have r²SCAN's shift from spin–orbit coupling, which nothing else has, and a glass's lie in the tails of its bands. Against 10 measured levels of dangling bonds at Si and SiC under SiO₂, HSE06 was 0.58 eV off on average (28% of the gap). That failed our check, as it did no better between like cases than predicting no change. On Si its +1/0 levels were on average 0.31 eV too low (28%), and its 0/−1 levels 0.13 eV too high (12%). On SiC those of a C adatom over a second-layer C, which may not be the measured centre, were 2.01 eV too high (62%). Against 46 measured levels of main-group defects in bulk crystals, placed in the middle of such stacks' channels, HSE06 gave a value for 43, and was 0.13 eV off on average (7% of the gap). That missed our marks, but beat predicting no change between like cases. Against 24 measured levels of transition metals placed likewise, HSE06 was 0.18 eV off on average (13% of the gap). That passed our check. Against 9 measured levels in insulators, which are less surely assigned, HSE06 gave a value for 7, and was 0.54 eV off on average (8% of the insulator's calculated gap), mostly too low. That missed our marks, but beat predicting no change between like cases. Against 36 measured valence offsets at insulators, HSE06 was 0.73 eV off on average (36% of their size), mostly too low. That missed our marks, but beat predicting no change between like cases. HSE06's isotropic hyperfine couplings were a median of 22% from 9 measured ones. That missed our marks, but beat predicting no change between like cases. On amorphous Al₂O₃ on β-Ga₂O₃(-201): The Al₂O₃ has partly ordered, following the crystal, with its O in five planes, so it is no true glass, though its band edges are taken as the glass's. No vacancy was annealed. An ionic glass can close up around an ionised one, so charge +2 may reach lower forms, which would raise its levels. In two bulk cells of amorphous IGZO, anneals gained 0.5 to 0.9 eV, though much of that may have been the glass's own ageing."], "members": [{"member": "5.4 Å into the amorphous Al₂O₃ from interface 2, β-Ga₂O₃(-201) over amorphous Al₂O₃ (at O222, which was bonded to three Al)", "note": "In HSE06 these two charges are never the lowest together. A cell of twice the area moves HSE06's energy of charge +1 by +0.22 eV, so the values aren't converged to better than that. In HSE06's charge +2 the atoms that have moved or rebonded reach nearly or right across the cell, so that form may need its own periodic images. ", "HSE06": 3.81, "HISS": 4.79, "TASK": 2.91, "r²SCAN": 2.96}, {"member": "4.4 Å into the amorphous Al₂O₃ from interface 2, β-Ga₂O₃(-201) over amorphous Al₂O₃ (at O259, which was bonded to three Al)", "note": "In r²SCAN charge +2 lies 0.63 eV lower, by its relaxation alone, once the defect has moved to a site nearby, which isn't counted here.", "HSE06": 4.59, "HISS": 5.45, "TASK": 4.23, "r²SCAN": 3.76}, {"member": "3.4 Å into the amorphous Al₂O₃ from interface 2, β-Ga₂O₃(-201) over amorphous Al₂O₃ (at O257, which was bonded to three Al)", "note": "In HSE06 these two charges are never the lowest together. In r²SCAN charge +2 lies 1.25 eV lower, by its relaxation alone, once the defect has moved to a site nearby, which isn't counted here.", "HSE06": 3.75, "HISS": 4.67, "TASK": 3.0, "r²SCAN": 2.88}, {"member": "2.6 Å into the amorphous Al₂O₃ from interface 2, β-Ga₂O₃(-201) over amorphous Al₂O₃ (at O218, which was bonded to three Al)", "note": "In HSE06 these two charges are never the lowest together. In charge +2 the atoms ended in different forms in HSE06 and r²SCAN, so part of their difference is one of structure. In HSE06's charge +2 the stack has rebonded well beyond the defect, and an atom over 5 Å away has moved by over 1 Å. Its energy and levels include that rearrangement. A cell of twice the area moves HSE06's energy of charge +2 by +0.47 eV, so the values aren't converged to better than that.", "HSE06": 3.44, "HISS": 4.2, "TASK": 3.0, "r²SCAN": 2.66}, {"member": "1.9 Å into the amorphous Al₂O₃ from interface 2, β-Ga₂O₃(-201) over amorphous Al₂O₃ (at O208, which was bonded to three Al)", "note": "In HSE06 these two charges are never the lowest together.", "HSE06": 3.98, "HISS": 4.84, "TASK": 3.63, "r²SCAN": 3.13}, {"member": "1.0 Å into the amorphous Al₂O₃ from interface 2, β-Ga₂O₃(-201) over amorphous Al₂O₃ (at O229, which was bonded to three Al)", "note": "In HSE06 these two charges are never the lowest together.", "HSE06": 4.03, "HISS": 4.77, "TASK": 3.53, "r²SCAN": 3.23}, {"member": "0.7 Å into the amorphous Al₂O₃ from interface 2, β-Ga₂O₃(-201) over amorphous Al₂O₃ (at O254, which was bonded to two Al and two Ga)", "note": "In HSE06 these two charges are never the lowest together.", "HSE06": 3.69, "HISS": 4.46, "TASK": 3.1, "r²SCAN": 2.83}, {"member": "0.8 Å into the β-Ga₂O₃ from interface 2, β-Ga₂O₃(-201) over amorphous Al₂O₃ (at O142, which was bonded to three Ga)", "note": "In HSE06 these two charges are never the lowest together. In HSE06's charge +2 the stack has rebonded well beyond the defect, and an atom over 5 Å away has moved by over 1 Å. Its energy and levels include that rearrangement.", "HSE06": 2.71, "HISS": 3.46, "TASK": 2.05, "r²SCAN": 1.82}, {"member": "3.1 Å into the β-Ga₂O₃ from interface 2, β-Ga₂O₃(-201) over amorphous Al₂O₃ (at O102, which was bonded to three Ga)", "note": "In HSE06 these two charges are never the lowest together.", "HSE06": 3.1, "HISS": 3.9, "TASK": 2.48, "r²SCAN": 2.21}, {"member": "6.0 Å into the β-Ga₂O₃ from interface 2, β-Ga₂O₃(-201) over amorphous Al₂O₃ (at O67, which was bonded to four Ga)", "note": "In HSE06 these two charges are never the lowest together.", "HSE06": 2.81, "HISS": 3.5, "TASK": 1.84, "r²SCAN": 1.9}], "agreement": {"margin": 0.05, "HISS against HSE06": {"on_each_member's_sign": {"agree": 10, "disagree": 0}, "on_each_pair's_order": {"agree": 41, "disagree": 0, "too_close_to_tell": 4}, "mean_difference": 0.813, "mean_absolute_difference_as_percent_of_the_mean_size": 22.6, "mean_absolute_difference_in_changes_between_members_as_percent_of_their_mean_size": 15.3}, "TASK against HSE06": {"on_each_member's_sign": {"agree": 10, "disagree": 0}, "on_each_pair's_order": {"agree": 38, "disagree": 5, "too_close_to_tell": 2}, "mean_difference": -0.614, "mean_absolute_difference_as_percent_of_the_mean_size": 17.1, "mean_absolute_difference_in_changes_between_members_as_percent_of_their_mean_size": 36.8}, "r²SCAN against HSE06": {"on_each_member's_sign": {"agree": 10, "disagree": 0}, "on_each_pair's_order": {"agree": 43, "disagree": 0, "too_close_to_tell": 2}, "mean_difference": -0.853, "mean_absolute_difference_as_percent_of_the_mean_size": 23.8, "mean_absolute_difference_in_changes_between_members_as_percent_of_their_mean_size": 7.0}}}, {"quantity": "the formation energy of charge +2, in eV, with atoms exchanged with their elements and the Fermi level at the valence edge of β-Ga₂O₃"}, {"quantity": "the formation energy of charge +1, in eV, with atoms exchanged with their elements and the Fermi level at the valence edge of β-Ga₂O₃"}, {"quantity": "the formation energy of charge 0, in eV, with atoms exchanged with their elements"}]}